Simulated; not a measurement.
{"formula": "Li3YI6", "space_group": "C2", "property": "electric field gradients and quadrupole couplings", "method": {"name": "r²SCAN+rVV10", "program": "dft", "known_error": "In our tests on 74 crystals, 83 quadrupole couplings of various elements lay typically 10% from the measured ones, and within 25% four times in five, though small ones can be far off."}, "notes": ["The gradients are for atoms at rest. Vzz is the tensor's principal value of largest size. A coupling is the size of eQVzz/h, for the isotope's tabulated quadrupole moment Q (Stone, IAEA, INDC(NDS)-0833, 2021). A site's number counts its element's sites in the structure's order.", "Spin–orbit coupling is left out, which can move the gradients at and beside I. In our tests it moved some heavy elements' by next to nothing, and Bi's in Bi₂Se₃ by over half.", "The remaining notes are on the crystal's structure and ground state.", "The gap of a halide in r²SCAN+rVV10 is typically 25 to 35% too narrow, by our tests.", "With spin–orbit coupling a gap in r²SCAN+rVV10 is usually too narrow, so it needn't be nearer the real one than the gap without."], "structure": {"cell": {"a": 7.382, "b": 12.784, "c": 7.378, "beta": 109.32}, "sites": [["Li", "2a", 0, 0, 0], ["Li", "2a", 0, 0.3427, 0], ["Li", "2b", 0, 0.5134, 0.5], ["Y", "2a", 0, 0.6699, 0], ["I", "4c", 0.2446, 0.5015, 0.254], ["I", "4c", 0.2447, 0.166, 0.2462], ["I", "4c", 0.2513, 0.8383, 0.2441]], "relaxed_in": "r²SCAN+rVV10", "starting_structure": "a calculated one, made by putting other elements into a structure from the Materials Project or the Crystallography Open Database and relaxing it with the learned potential PET-OMat"}, "values": {"sites": {"Li1": {"Vzz_1e21_V_per_m2": 0.047, "asymmetry": 0.09, "isotope": "7Li", "quadrupole_coupling_size_MHz": 0.046, "highest_NQR_line_MHz": 0.023}, "Li2": {"Vzz_1e21_V_per_m2": -0.022, "asymmetry": 0.54, "isotope": "7Li", "quadrupole_coupling_size_MHz": 0.022, "highest_NQR_line_MHz": 0.011}, "Li3": {"Vzz_1e21_V_per_m2": -0.025, "asymmetry": 0.27, "isotope": "7Li", "quadrupole_coupling_size_MHz": 0.024, "highest_NQR_line_MHz": 0.012}, "Y": {"Vzz_1e21_V_per_m2": -0.74, "asymmetry": 0.42}, "I1": {"Vzz_1e21_V_per_m2": -8.66, "asymmetry": 0.47, "Vzz_axis": "towards a neighbouring Li", "isotope": "127I", "quadrupole_coupling_size_MHz": 144, "highest_NQR_line_MHz": 41.5}, "I2": {"Vzz_1e21_V_per_m2": -7.71, "asymmetry": 0.46, "Vzz_axis": "towards a neighbouring Li", "isotope": "127I", "quadrupole_coupling_size_MHz": 128, "highest_NQR_line_MHz": 37.1}, "I3": {"Vzz_1e21_V_per_m2": 14.2, "asymmetry": 0.09, "Vzz_axis": "along its bonds to Li and Y", "isotope": "127I", "quadrupole_coupling_size_MHz": 237, "highest_NQR_line_MHz": 70.9}}}, "ground_state": {"method": "r²SCAN+rVV10", "program": "dft", "energy_above_hull_meV_per_atom": 2, "magnetic_order": "none"}, "notes_on_the_results": {"notes": ["By Löwdin's projections, I1's p orbital along the axis of Vzz holds 1.87 electrons, and the two across it 1.81 each on average; I2's p orbital along the axis of Vzz holds 1.87 electrons, and the two across it 1.81 each on average; I3's p orbital along the axis of Vzz holds 1.77 electrons, and the two across it 1.87 each on average. These counts move charge from anions to cations, so they compare only between sites with like neighbours, and to about 0.03 electron. In our tests an imbalance of under 0.2 electron followed the gradient poorly."]}, "run_times": {"this_property": ["r²SCAN+rVV10 single point with electric field gradients (10 atoms, 5×5×5 k-mesh): 7 s on 16 vCPUs (AMD EPYC).", "r²SCAN+rVV10 single point (10 atoms, 5×5×5 k-mesh): 15 s on 16 vCPUs (Intel Xeon).", "Together these used 5.9 vCPU-minutes."]}}